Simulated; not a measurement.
{"formula": "CaCuAuSi2", "space_group": "I-4m2", "property": "surface energy and work function", "of": {"face": "(0 0 1)", "terminations": ["half a plane of Ca, with Si at 1.16 Å beneath it as cut", "half a plane of Ca, with Si at 1.16 Å beneath it as cut"]}, "method": {"name": "r²SCAN on a slab", "program": "dft", "known_error": "In our r²SCAN tests, work functions were 0.2 eV too low on average and up to 0.7 (37 faces of 16 crystals), and five elements' mean surface energies within 21% of measurement; compounds' are untested."}, "notes": ["The surface stress is rough: in our test on one face of a metal, it went from 0.8 to 1.9 N/m with the mesh and the thickness.", "The cut leaves half of one plane on each side, and a face that ends in a whole plane can have very different values.", "The cut breaks 23.1 Ca–Si (3.16 Å), 11.6 Ca–Au (3.27 Å), 11.6 Ca–Cu (3.27 Å) and 5.8 Si–Si (2.33 Å) bonds per nm², for the two new faces together.", "The slab's two sides end in the same planes, but their atoms may lie differently, so its energy and stress are their means, and any pair of numbers has one for each.", "The slab is bare and stoichiometric. A learned potential (PET-OMat) chose its cut and starting positions, from which r²SCAN relaxed it, with its middle held. A reconstruction may have been missed, and no other thickness was tried.", "The values leave out spin–orbit coupling."], "structure": {"cell": {"a": 4.159, "c": 10.086}, "sites": [["Ca", "2a", 0, 0, 0], ["Cu", "2c", 0, 0.5, 0.25], ["Au", "2d", 0, 0.5, 0.75], ["Si", "4e", 0, 0, 0.3846]], "relaxed_in": "r²SCAN", "starting_structure": "a calculated one from the Open Quantum Materials Database", "slab": {"atoms": 30, "thickness_A": 15.1, "surface_cell": {"a": 4.16, "b": 8.32, "gamma": 90.0}}}, "values": {"mean_surface_energy_J_per_m2": 1.52, "work_function_eV": [2.99, 3.03], "mean_tensile_surface_stress_averaged_over_directions_N_per_m": 0.6, "outer_atoms_move_out_from_slab_middle_A": [{"Ca": -0.26}, {"Ca": -0.28}]}, "ground_state": {"method": "r²SCAN", "program": "dft", "energy_above_hull_meV_per_atom": 1, "magnetic_order": "none"}, "notes_on_the_results": {"notes": ["Another cut of this face gives 1.47 J/m², as the mean of its two sides.", "Another cut of this face gives 1.55 J/m²."]}, "run_times": {"this_property": ["The learned potential PET-OMat, first guess at the structure, which DFT may not use (5 atoms): 8 s on 4 vCPUs (AMD EPYC).", "The learned potential PET-OMat, screening and relaxations of candidate slabs, 3 runs (at most 112 atoms): from 41 s (1 face) to 3.1 min (12 faces) on 16 vCPUs (AMD EPYC), summing to 4.8 min.", "r²SCAN relaxation in a fixed cell, 6 runs (cell with vacuum): from 56 s (30 atoms, 49 k-points, 5 steps) to 3.1 min (40 atoms, 35 k-points, 5 steps) on 16 vCPUs (Intel Xeon), summing to 9.3 min.", "r²SCAN single point, 9 runs: from 46 s (10 atoms, 1,183 k-points) to 2.7 min (10 atoms, 1,190 k-points) on 16 vCPUs (Intel Xeon), summing to 14 min.", "r²SCAN single point, 2 runs (5 atoms): 2.0 min (2,873 k-points) and 3.5 min (2,600 k-points) on 4 vCPUs (Intel Xeon).", "Together these used 7.7 vCPU-hours.", "These runs were for 6 cuts of its faces together."]}}